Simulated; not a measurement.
{"formula": "Zr3AlC2", "space_group": "P6_3/mmc", "property": "dilute substitutional solute", "of": {"solute": "Ca"}, "method": {"name": "r²SCAN supercell, relaxed in a fixed cell and corrected for its strain", "program": "dft", "known_error": "In pure non-magnetic metals, plain r²SCAN missed 22 measured heats of solution by 0.13 eV on average and up to 0.5, 32 changes of volume by 0.6 Å³ and up to 3.8, with transition metals' the worst, and 18 bindings with a vacancy by 0.07 eV and up to 0.2, and all three heats at saturation were 0.3 to 0.7 eV too high; no compound was checked."}, "notes": ["One atom of Ca took the place of one of Al or Zr or C in a supercell of 108 atoms that repeats every 10.0 Å, and the atoms were relaxed in the fixed cell. Each of four unlike sites was calculated.", "An element's sites are numbered in the order in which the structure lists them."], "caution": "Some of these results are doubtful; see the notes after them.", "values": {"replaces": "Al", "heat_of_solution_from_its_element_eV": 1.19, "chemical_potential_of_the_replaced_atom_for_that_heat_from_its_element_eV": -0.73, "heat_of_solution_at_saturation_eV": 1.19, "change_of_volume_Å3_per_solute_atom": 7.4}, "structure": {"cell": {"a": 3.335, "c": 19.938}, "sites": [["Zr", "2a", 0, 0, 0], ["Zr", "4f", "1/3", "2/3", 0.1304], ["Al", "2b", 0, 0, 0.25], ["C", "4f", "1/3", "2/3", 0.5709]], "relaxed_in": "r²SCAN", "starting_structure": "a calculated one from the Open Quantum Materials Database"}, "ground_state": {"method": "r²SCAN", "program": "dft", "energy_above_hull_meV_per_atom": 18, "magnetic_order": "none"}, "notes_on_the_results": {"notes": ["Its heat of solution on Al is 1.19 eV, counted from fcc Ca (space group Fm-3m). That is for the growth of the host that favours the solute most, with a chemical potential, counted from the element at 0 K, of −0.73 eV for Al, in equilibrium with solid Zr₆Al₇ (structure by analogy) and solid ZrAl₂ from the Materials Project. The heat would be 1.35 eV on Zr2, 2.53 eV on C and 3.14 eV on Zr1, in the growth that favours each. None of the compounds of Ca that were calculated would form first in that growth, so the heat at saturation is the same. The higher the heat at saturation, the less dissolves.", "With the Ca on Al, relaxing moves the nearest atoms: 6 Zr by 0.09 Å outwards; 6 Al by 0.08 Å outwards. The Ca stays on the site, and as nearest neighbours has 6 Zr at 3.15 Å and 6 Al at 3.41 Å. By the cell's stress and the host's bulk modulus, each atom of Ca would swell the crystal by 7.4 Å³, or 46% of a mean atom's volume. For the fixed cell's strain, 0.01 eV has been taken off its energy there. This state has no moments, and no run started with one on the solute.", "On Zr2 the Ca would change the volume by +5.2 Å³, and has 3 C at 2.58 Å. On C it would change the volume by +14.3 Å³, ends 3.57 Å off the site, and has 3 Al at 2.87 Å and 6 Zr at 3.11 to 3.15 Å. On Zr1 it would change the volume by +6.4 Å³, and has 6 C at 2.49 Å.", "No site between the atoms was calculated. Each cell was relaxed again after the Ca had been pushed 0.3 Å off its place, so that no symmetry could hold it. That lowered the cell's energy by 1.14 eV for the lone Ca on C, and the results above are for that form. A lower form may still have been missed. Zero-point motion and the entropy of vibrations are left out."]}, "run_times": {"this_property": ["Choice of a supercell: 2 s on 16 vCPUs (AMD EPYC).", "r²SCAN single point (12 atoms, 972 k-points): 17 s on 4 vCPUs (AMD EPYC).", "r²SCAN single point, 2 runs (12 atoms, 972 k-points): 11 to 12 s each on 4 vCPUs (AMD EPYC).", "r²SCAN single point, 10 runs (108 atoms): from 62 s (18 k-points, spin-polarised) to 8.5 min (108 k-points) on 16 vCPUs (AMD EPYC), summing to 30 min.", "r²SCAN relaxation in a fixed cell, 13 runs (108 atoms, 18 k-points): from 37 s (4 steps) to 4.5 min (21 steps) on 16 vCPUs (AMD EPYC), summing to 26 min.", "Together these used 15 vCPU-hours.", "Its runs, timed or not, include those on the perfect crystal, but not any shared ones behind its elements' energies and its competing phases."]}}